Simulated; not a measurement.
{"formula": "CsCuF4", "space_group": "I4/mcm", "property": "electronic permittivity and Born charges", "method": {"name": "HSE06 perturbation theory, with the ions held, on the structure from r²SCAN", "program": "dft", "known_error": "In our tests of HSE06 on 19 crystals without moments, the electronic permittivity was typically 2% from the measured one, and at worst 35% too low."}, "notes": ["The indices and the reflectance, at normal incidence, hold well below the gap and above the vibrations, and the polarisability is by Clausius and Mossotti's relation. A single permittivity is a mean over directions, and the single index and the reflectance follow from the mean electronic permittivity. The principal indices are listed lowest first, and the birefringence is their spread.", "Tensors have x along a and y in the plane of a and b, and a Born tensor is that of the atom at its site's listed position, with a row for each direction of the field.", "The remaining notes are on the crystal's structure and ground state.", "A real form can lie above another if it is made at high pressure or temperature. DFT can also misrank two forms, as r²SCAN puts rutile above anatase, and hcp Co above bcc.", "In our tests on oxides and fluorides of Cu or Ag that is beyond divalent, the gap in r²SCAN was typically 45 to 65% narrower than HSE06's, which may itself be too wide."], "caution": "Some of these results are doubtful; see the notes after them.", "structure": {"cell": {"a": 6.203, "c": 12.261}, "sites": [["Cs", "4a", 0, 0, 0.25], ["Cu", "4d", 0, 0.5, 0], ["F", "16l", 0.1415, 0.6415, 0.1005]], "relaxed_in": "r²SCAN", "starting_structure": "a calculated one from the Materials Project"}, "values": {"electronic_permittivity": 2.23, "refractive_index": 1.49, "principal_refractive_indices": [1.46, 1.46, 1.556], "birefringence": 0.097, "reflectance_below_the_gap": 0.039, "electronic_polarisability_Å3_per_formula_unit": 8.18, "electronic_permittivity_tensor": [[2.13, 0, 0], [0, 2.13, 0], [0, 0, 2.42]], "born_charges_e": [{"site": "Cs", "mean": 1.4, "tensor": [[1.29, 0, 0], [0, 1.29, 0], [0, 0, 1.61]]}, {"site": "Cu", "mean": 1.93, "tensor": [[1.77, 0.55, 0], [0.55, 1.77, 0], [0, 0, 2.26]]}, {"site": "F", "mean": -0.83, "tensor": [[-0.77, -0.13, -0.42], [-0.13, -0.77, -0.42], [-0.41, -0.41, -0.97]]}]}, "ground_state": {"method": "r²SCAN", "program": "dft", "energy_above_hull_meV_per_atom": 62, "magnetic_order": "none"}, "notes_on_the_results": {"notes": ["The structure's stability wasn't tested in HSE06. In r²SCAN a vibration at Γ is imaginary, at 50i cm⁻¹.", "The remaining notes are on the crystal's structure and ground state.", "The crystal lies 62 meV per atom above another structure of this formula, one from our own calculations in space group P4/mmm."]}, "run_times": {"this_property": ["HSE06 single point (12 atoms, 16 k-points): 13 s on 16 vCPUs (Intel Xeon).", "HSE06 DFPT permittivity and Born charges with their ground state (12 atoms, 16 k-points, further k-points of its own for the field's response): 46 s on 16 vCPUs (Intel Xeon).", "Together these used 16 vCPU-minutes."]}}